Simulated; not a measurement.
{"series": "Capture at the (-1/-2) level of defects on a site of Ti in rutile TiO₂", "what_changes": "the atom that is put in", "about": "These values are gathered from the members' own records, and the series may have further members that aren't given here. A pair of members is compared in the methods that have both. The methods disagree on it if two put it in opposite orders, each by more than any stated margin, and it's otherwise too close to tell if one is within that margin. Signs are counted likewise. A percentage is null where the mean size is within the margin. Agreement between methods doesn't show that they're right.", "quantities": [{"quantity": "the level above the valence band, in eV", "methods_and_checks": ["DFT, in supercells of 120 to 224 sites, with the screened hybrid HSE06, r²SCAN with 1/ε∞ of exact exchange (DD-r²SCAN), the middle-range hybrid HISS and plain r²SCAN. Each has its own band edges and its own curves, along the line between the two charges' minima. A small v is a vacancy. HSE06's levels passed their lab check, missing 55 measured ones, mostly in Si, Ge and GaN, by 0.13 eV on average (10% of the gap), while HISS's and r²SCAN's failed it. HSE06's differences within a host missed by 0.14 eV, nearly their own mean size, its only three in oxides were about 0.4 eV too shallow, and no gate oxide or silicon nitride was checked."], "members": [{"member": "Mg_Ti", "note": "-1 is never the stable charge. Its own record has further notes.", "HSE06": 0.31, "DD-r²SCAN": 0.38, "HISS": 0.87}, {"member": "Mn_Ti", "note": "Its own record has further notes.", "HSE06": 2.38, "DD-r²SCAN": 2.43, "HISS": 2.75}, {"member": "Fe_Ti", "note": "Its own record has further notes.", "HSE06": 2.59, "DD-r²SCAN": 2.77, "HISS": 2.93, "r²SCAN": 1.98}, {"member": "Co_Ti", "note": "Its own record has further notes.", "HSE06": 1.32, "DD-r²SCAN": 1.42}, {"member": "Ni_Ti", "note": "Its own record has further notes.", "HSE06": 0.82, "DD-r²SCAN": 0.84, "HISS": 1.05}, {"member": "Cu_Ti", "note": "Its own record has further notes.", "HSE06": 0.89, "DD-r²SCAN": 1.14, "r²SCAN": 0.67}, {"member": "Zn_Ti", "note": "-1 is never the stable charge. Its own record has further notes."}, {"member": "Tc_Ti", "note": "Its own record has further notes.", "HSE06": 3.06, "DD-r²SCAN": 3.09, "HISS": 3.36}, {"member": "Ru_Ti", "note": "Its own record has further notes.", "HSE06": 2.75, "DD-r²SCAN": 2.79, "HISS": 3.45, "r²SCAN": 1.87}, {"member": "Pd_Ti", "note": "Its own record has further notes.", "HSE06": 2.08, "DD-r²SCAN": 2.03, "HISS": 2.43}, {"member": "Ag_Ti", "note": "Its own record has further notes.", "HSE06": 1.16, "DD-r²SCAN": 1.2, "HISS": 1.48, "r²SCAN": 0.68}, {"member": "Os_Ti", "note": "Its own record has further notes.", "HSE06": 3.04, "DD-r²SCAN": 3.07, "HISS": 3.87, "r²SCAN": 2.08}, {"member": "Ir_Ti", "note": "Its own record has further notes.", "HSE06": 3.06, "DD-r²SCAN": 3.09, "HISS": 3.38}, {"member": "Pt_Ti", "note": "Its own record has further notes.", "HSE06": 3.11, "DD-r²SCAN": 3.11, "HISS": 3.93, "r²SCAN": 2.13}, {"member": "Au_Ti", "note": "Its own record has further notes. ", "HSE06": 2.31, "DD-r²SCAN": 2.3, "HISS": 2.83, "r²SCAN": 1.62}, {"member": "Hg_Ti", "note": "-1 is never the stable charge. Its own record has further notes.", "HSE06": 0.74, "DD-r²SCAN": 0.83, "HISS": 1.14}]}, {"quantity": "the mean of the two charges' relaxation energies, in eV"}, {"quantity": "the classical barrier to capturing an electron, in eV, where the level is in the gap and the curves give one under 2.5", "methods_and_checks": ["DFT, in supercells of 120 to 224 sites, with the screened hybrid HSE06, r²SCAN with 1/ε∞ of exact exchange (DD-r²SCAN), the middle-range hybrid HISS and plain r²SCAN. Each has its own band edges and its own curves, along the line between the two charges' minima. A small v is a vacancy. These missed their lab check: half of 16 in HSE06 were 0.12 to 2.3 eV where the measured activation energy is under 0.09, so a high one doesn't show that the real capture is slow."], "members": [{"member": "Mg_Ti", "note": "-1 is never the stable charge. Its own record has further notes."}, {"member": "Mn_Ti", "note": "Its own record has further notes. HSE06's, DD-r²SCAN's and r²SCAN's rest on an extended curve.", "HSE06": 0.01, "DD-r²SCAN": 0.0, "HISS": 0.0, "r²SCAN": 0.09}, {"member": "Fe_Ti", "note": "Its own record has further notes. HSE06's, DD-r²SCAN's, HISS's and r²SCAN's rest on an extended curve.", "HSE06": 0.0, "DD-r²SCAN": 0.0, "HISS": 0.02, "r²SCAN": 0.03}, {"member": "Co_Ti", "note": "Its own record has further notes."}, {"member": "Ni_Ti", "note": "Its own record has further notes."}, {"member": "Cu_Ti", "note": "Its own record has further notes. HSE06's, HISS's and r²SCAN's rest on an extended curve."}, {"member": "Zn_Ti", "note": "-1 is never the stable charge. Its own record has further notes."}, {"member": "Tc_Ti", "note": "Its own record has further notes. HSE06's, DD-r²SCAN's and HISS's rest on an extended curve.", "HSE06": 0.06, "DD-r²SCAN": 0.02, "HISS": 0.02}, {"member": "Ru_Ti", "note": "Its own record has further notes.", "HSE06": 0.01, "DD-r²SCAN": 0.02, "HISS": 0.0, "r²SCAN": 0.0}, {"member": "Pd_Ti", "note": "Its own record has further notes. HSE06's, DD-r²SCAN's and HISS's rest on an extended curve.", "HSE06": 0.01, "DD-r²SCAN": 0.02, "HISS": 0.03, "r²SCAN": 0.01}, {"member": "Ag_Ti", "note": "Its own record has further notes. DD-r²SCAN's rests on an extended curve.", "HSE06": 0.31, "DD-r²SCAN": 0.37, "HISS": 0.4}, {"member": "Os_Ti", "note": "Its own record has further notes.", "HSE06": 0.01, "DD-r²SCAN": 0.0, "HISS": 0.03, "r²SCAN": 0.04}, {"member": "Ir_Ti", "note": "Its own record has further notes. HSE06's, DD-r²SCAN's and HISS's rest on an extended curve.", "HSE06": 0.05, "DD-r²SCAN": 0.02, "HISS": 0.02}, {"member": "Pt_Ti", "note": "Its own record has further notes.", "HSE06": 0.01, "DD-r²SCAN": 0.0, "HISS": 0.03, "r²SCAN": 0.04}, {"member": "Au_Ti", "note": "Its own record has further notes. HSE06's, DD-r²SCAN's and HISS's rest on an extended curve.", "HSE06": 0.0, "DD-r²SCAN": 0.02, "HISS": 0.0, "r²SCAN": 0.01}, {"member": "Hg_Ti", "note": "-1 is never the stable charge. Its own record has further notes."}]}, {"quantity": "the classical barrier to capturing a hole, in eV, where the level is in the gap and the curves give one under 2.5", "methods_and_checks": ["DFT, in supercells of 120 to 224 sites, with the screened hybrid HSE06, r²SCAN with 1/ε∞ of exact exchange (DD-r²SCAN), the middle-range hybrid HISS and plain r²SCAN. Each has its own band edges and its own curves, along the line between the two charges' minima. A small v is a vacancy. These missed their lab check: half of 16 in HSE06 were 0.12 to 2.3 eV where the measured activation energy is under 0.09, so a high one doesn't show that the real capture is slow."], "members": [{"member": "Mg_Ti", "note": "-1 is never the stable charge. Its own record has further notes. HSE06's, DD-r²SCAN's and HISS's rest on an extended curve."}, {"member": "Mn_Ti", "note": "Its own record has further notes. HSE06's, DD-r²SCAN's, HISS's and r²SCAN's rest on an extended curve."}, {"member": "Fe_Ti", "note": "Its own record has further notes."}, {"member": "Co_Ti", "note": "Its own record has further notes. r²SCAN's rests on an extended curve.", "HSE06": 0.08, "r²SCAN": 0.03}, {"member": "Ni_Ti", "note": "Its own record has further notes. r²SCAN's rests on an extended curve.", "HSE06": 0.02, "DD-r²SCAN": 0.01, "HISS": 0.01, "r²SCAN": 0.03}, {"member": "Cu_Ti", "note": "Its own record has further notes. r²SCAN's rests on an extended curve.", "HSE06": 0.0, "DD-r²SCAN": 0.04, "HISS": 0.01, "r²SCAN": 0.0}, {"member": "Zn_Ti", "note": "-1 is never the stable charge. Its own record has further notes. HSE06's, DD-r²SCAN's and HISS's rest on an extended curve."}, {"member": "Tc_Ti", "note": "Its own record has further notes. HSE06's, DD-r²SCAN's and HISS's rest on an extended curve. In HSE06, DD-r²SCAN and HISS Tc_Ti(-1) changes its electronic state on the way to the valence band, probably as its remaining electron hops to the carrier's atom."}, {"member": "Ru_Ti", "note": "Its own record has further notes."}, {"member": "Pd_Ti", "note": "Its own record has further notes. HSE06's, DD-r²SCAN's, HISS's and r²SCAN's rest on an extended curve.", "r²SCAN": 0.09}, {"member": "Ag_Ti", "note": "Its own record has further notes.", "HSE06": 0.01, "DD-r²SCAN": 0.03, "HISS": 0.05, "r²SCAN": 0.0}, {"member": "Os_Ti", "note": "Its own record has further notes. HSE06's is over 2.5."}, {"member": "Ir_Ti", "note": "Its own record has further notes."}, {"member": "Pt_Ti", "note": "Its own record has further notes. HSE06's is over 2.5."}, {"member": "Au_Ti", "note": "Its own record has further notes. "}, {"member": "Hg_Ti", "note": "-1 is never the stable charge. Its own record has further notes. HISS's rests on an extended curve.", "HSE06": 0.0, "DD-r²SCAN": 0.0, "HISS": 0.01, "r²SCAN": 0.06}]}]}